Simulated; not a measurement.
{"formula": "NaGaH4", "space_group": "Cmcm", "property": "Bader charges", "method": {"name": "r²SCAN, with Bader's analysis of the density", "program": "our DFT code", "known_error": "In our tests on over 100 crystals, our DFT code's and VASP's mean charges of an element differed by 0.01 e in the median, and by about 0.3 e at most, in perchlorates, where our DFT code's match a calculation with all the electrons."}, "notes": ["A Bader charge is not an oxidation state: in a salt it's usually smaller, and in an alloy it also counts how the atoms share the space.", "Our own script averages the atoms' charges, and gives any maximum of the density on a bond between two like atoms of a non-metal or metalloid to those atoms.", "The remaining notes are on the crystal's structure and ground state.", "The gap in r²SCAN is typically 20 to 30% too narrow, by our tests."], "values": {"mean_charges_e": {"Na": 0.88, "Ga": 1.08, "H": -0.49}, "mean_basin_volumes_Å3": {"Na": 10.0, "Ga": 16.4, "H": 12.9}}, "structure": {"cell": {"a": 6.988, "b": 6.335, "c": 7.046}, "sites": [["Na", "4c", 0, 0.1545, 0.25], ["Ga", "4c", 0, 0.6572, 0.25], ["H", "8f", 0, 0.1924, 0.5709], ["H", "8g", 0.183, 0.51, 0.25]], "relaxed_in": "r²SCAN", "starting_structure": "a measured one from the Crystallography Open Database"}, "ground_state": {"method": "r²SCAN", "program": "our DFT code", "energy_above_hull_meV_per_atom": 0, "magnetic_order": "none"}, "run_times": {"this_property": ["Our DFT code, r²SCAN single point with Bader charges (12 atoms, 256 k-points): 8 s on 4 vCPUs (AMD EPYC)."]}}